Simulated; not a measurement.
{"formula": "Y5Mo2O12", "space_group": "C2", "property": "barrier to an ion's migration", "of": {"ion": "Y", "charge": 3, "mechanism": "vacancy", "path": "the easiest"}, "method": {"name": "r²SCAN+U (U = 2.7 eV on Mo) in a supercell, on paths from nudged elastic bands in the learned potential PET-OMat", "program": "The DFT code, with UPET 0.3.1 and ASE 3.30 for the paths", "known_error": ""}, "notes": ["Those differ slightly, which adds to the error of any difference between the runs, and can by itself fail a check.", "The barrier is the least energy, above the lowest form of one isolated vacancy, at which the hops that were found join into an endless path. The energy to make the vacancy, its binding to other defects, and zero-point motion are left out.", "The supercell has 76 atoms and repeats every 9.4 Å, with the crystal's lattice held. The vacancy is made by removing Y³⁺, against a uniform background charge, so no polaron goes with it. A real vacancy may take a lower charge than that.", "The potential's own figures and the size corrections come from structures that the learned potential PET-OMat relaxed and DFT didn't. The potential was trained on PBE, and has no notion of charge.", "Each energy has its own size correction, for the strain between the defect and its periodic copies, which the potential finds in a cell of 304 atoms. By a sum over point charges, the charge's interaction with its copies makes the barrier too high by about 1.8 eV divided by the static permittivity, which wasn't calculated.", "An element's sites are numbered in the order in which the structure lists them.", "The search follows a limited number of forms and hops, and can miss a lower path.", "Fixed settings of the search for hops, unless a run says otherwise: BFGS relaxes the defect's forms to 0.015 eV/Å or for 150 steps, whichever comes first. Each hop is first relaxed halfway along, in up to 5 of the roomiest ways past the atoms in between. Only hops that may bear on a barrier, and a few more, get a band, by one of those ways. Another way gets one only if its middle lies below that band's top, so a lower way can be missed. A band starts with 5 to 9 images between its ends, and has springs of 1 eV/Å² and the improved tangent. FIRE moves it to 0.3 eV/Å or for 25 steps, and then, with its top image climbing and looser limits for the others, to 0.04 eV/Å or for 80 steps. A band that passes a resting place is split there. A top image that hasn't settled is then moved on its own, by BFGS. A hop is given up if its ends relax to other places, if over 0.12 eV/Å is left on its top image, or if an atom jumps over 2.2 Å between images. In a larger cell BFGS relaxes each form and saddle to 0.01 eV/Å or for 110 steps, with a saddle kept from moving along its unstable mode, or along its band if none is found. It counts as lost there if its fastest atom's distance to one of its 4 nearest neighbours changes by over 0.3 Å. Any band still running 120 minutes into the search is stopped, and so is any relaxation at 180 minutes.", "Fixed settings of the denser bands in PET-OMat: up to 12 hops that still have no saddle, and may decide the easiest path or the barrier that was asked for, get such bands from two starts, and keep the lower. Those have 7 to 35 images between their ends, whatever number the run has set, and springs of 5 eV/Å². FIRE moves them whole for up to 250 steps, and only then do their top images climb, by BFGS. They are given up 220 minutes into the search, and in this potential the search's other two limits on time are 180 minutes longer than usual.", "Fixed settings of DFT's correction of a hop: it takes up to 10 quasi-Newton steps, which start from the potential's force constants and move no atom over 0.2 Å. They end once the next is predicted to change the energy by under 0.02 eV, or 0.06 after the last that is allowed, and that change is added. A saddle whose first forces reach 0.15 eV/Å (rms) is also tested by a step off it, if any step is left.", "The remaining notes are on the crystal's structure and ground state.", "The gap in r²SCAN+U may be too narrow, but a U on Mo or W can also open a gap in a crystal that is really a metal.", "r²SCAN+U can choose the wrong magnetic order, or give one to a crystal that really has none.", "With a U, an order of the d orbitals can distort a crystal far more than it really does."], "caution": "Some of these results are doubtful; see the notes after them.", "structure": {"cell": {"a": 12.268, "b": 5.753, "c": 7.484, "beta": 107.96}, "sites": [["Y", "2a", 0, 0, 0], ["Y", "4c", 0.1864, 0.5042, 0.3231], ["Y", "4c", 0.1949, 0.4998, 0.861], ["Mo", "2b", 0, 0.2381, 0.5], ["Mo", "2b", 0, 0.7938, 0.5], ["O", "4c", 0.0003, 0.0137, 0.2972], ["O", "4c", 0.0004, 0.5124, 0.6831], ["O", "4c", 0.1535, 0.7502, 0.0728], ["O", "4c", 0.1562, 0.2539, 0.0774], ["O", "4c", 0.1589, 0.7503, 0.5816], ["O", "4c", 0.1684, 0.2654, 0.5835]], "relaxed_in": "r²SCAN+U (U = 2.7 eV on Mo)", "starting_structure": "a measured one from the Crystallography Open Database"}, "values": {"barrier_eV": 2.99, "path_crosses_the_crystal": "along b", "hops_calculated_in_DFT": [{"between": "Y2 and Y1", "length_Å": 3.97, "saddle_above_the_lowest_form_eV": 2.7}, {"between": "Y2 and Y1", "length_Å": 4.01, "saddle_above_the_lowest_form_eV": 2.99}, {"between": "Y2 and Y2", "length_Å": 3.89, "saddle_above_the_lowest_form_eV": 3.27}, {"between": "Y2 and Y3", "length_Å": 3.7, "saddle_above_the_lowest_form_eV": 3.42}, {"between": "Y2 and Y3", "length_Å": 3.99, "direction": "along c", "saddle_above_the_lowest_form_eV": 3.43}, {"between": "Y2 and Y3", "length_Å": 3.66, "saddle_above_the_lowest_form_eV": 3.43}], "neighbours_of_the_moving_ion": {"at_the_limiting_saddle": "3 O at 2.02 to 2.31 Å", "nearest_other_atom_there": "O at 2.38 Å", "nearest_O_there_had_they_not_moved": "1.36 to 2.58 Å", "nearest_O_when_it_is_on_its_lattice_site": "6 at 2.22 to 2.34 Å"}, "size_correction_in_the_barrier_eV": -0.09, "by_the_learned_potential_alone": {"barrier_eV": 3.13, "energies_along_the_limiting_hop_without_size_correction_eV": [0.0, 0.51, 1.6, 2.12, 2.38, 2.37, 2.48, 3.22, 2.47, 1.63, 1.3], "limiting_hop_bows_by_Å": 1.2}}, "ground_state": {"method": "r²SCAN+U", "program": "dft", "energy_above_hull_meV_per_atom": 0, "magnetic_order": "ferromagnetic"}, "notes_on_the_results": {"notes": ["As the potential relaxes it, without DFT, the vacancy is lowest at Y2. It is 0.71 eV higher at Y3 and 1.29 eV higher at Y1.", "The supercell's net moment is 4.0 μB with the vacancy at rest, and 4.0 at the saddle. Each was started from one pattern of spins, and other states of the spins or orbitals, which weren't searched, could shift the barrier.", "On the potential's vacancy and saddle, r²SCAN+U found forces of 1.02 eV/Å (rms). Relaxing them in r²SCAN+U moved atoms by up to 0.18 Å. That took 7 steps for the vacancy and 7 steps for the saddle.", "Of 15 candidate hops, the potential has a finished band for 14. The search dropped 1 of the 15 beforehand, for lying over about 5 eV halfway or for sliding to another resting place. With no correction for the cell's size, it has the limiting hop's top at 3.22 eV. The lowest hops that this calculation left to the potential are one from Y2 to Y3, of 3.49 Å along c, with its top at 2.14 eV; one from Y2 to Y2, of 5.54 Å in the ac plane, at 2.63 eV; one from Y2 to Y3, of 4.45 Å along [201], at 3.31 eV.", "By the potential alone, on structures that it relaxed and with its size corrections, joining hops into one network in the ab plane takes 0.17 eV more than its own easiest path.", "Joining hops into one network in all three directions takes 3.42 eV, by a calculation that rests partly on structures which only the potential relaxed.", "The potential's own barrier is rough, as any over 3 eV is, since a potential learns few cells that are so squeezed. To the potential this lattice is squeezed, with a mean pressure of 3.6 GPa, which can shift its own values. PET-OMat learned the oxides and fluorides of Mo with a Hubbard U. PET-OMat takes no spins as input, and learned mostly from parallel ones.", "In the supercell the potential has 3.22 eV for the saddle that limits its own easiest path, and on the same structures, with no atom moved, a second potential, MACE-MPA-0, has 2.97 eV.", "The remaining notes are on the crystal's structure and ground state.", "The crystal's relaxation began in space group C2/m with 19 atoms in the primitive cell, and didn't keep that symmetry."]}, "run_times": {"this_property": ["The learned potential PET-OMat, relaxations and nudged elastic bands for a vacancy's hops, then single points of the smaller cell in MACE-MPA-0 (75 atoms, at least 14 paths, minima and saddles relaxed again with 303 atoms): 34 min on 16 vCPUs (AMD EPYC).", "The learned potential PET-OMat, finite-difference Hessian to precondition DFT's steps, 7 runs (75 atoms): 32 to 58 s each on 4 vCPUs, summing to 5.4 min.", "r²SCAN+U single point, 45 runs (75 atoms, 1 k-point, spin-polarised, charged cell): 62 s to 3.8 min each on 4 vCPUs (AMD EPYC), summing to 67 min.", "r²SCAN+U single point, 3 runs (75 atoms, 1 k-point, spin-polarised, charged cell): 5.3 to 8.2 min each on 4 vCPUs (AMD EPYC), summing to 21 min.", "r²SCAN+U single point, 4 runs (75 atoms, 1 k-point, spin-polarised, charged cell): 3.0 to 6.1 min each on 16 vCPUs (AMD EPYC), summing to 18 min.", "r²SCAN+U single point, with its SCF unconverged, 3 runs (75 atoms, 1 k-point, spin-polarised, charged cell): 9.1 to 13 min each on 4 vCPUs (AMD EPYC), summing to 34 min.", "Together these used 22 vCPU-hours."]}}